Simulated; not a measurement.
{"formula": "NaNdTiO4", "space_group": "P4/nmm", "property": "effective masses", "method": {"name": "r²SCAN without spin–orbit coupling or phonons, as the bare bands' conductivity masses, averaged over each edge's carriers at 300 K", "program": "Our DFT code and BoltzTraP2 26.3.1"}, "notes": ["A carrier's mass is the harmonic mean over directions.", "The distance to the next band is the least at one k-point, among the states within 0.1 eV of the edge.", "Real 4f levels, which are left out, can lie within the gap, and then take the place of a band edge.", "Values are capped at 50 mₑ. A heavier mass is only rough, and the interpolation's noise can make it far too light.", "Coordinates of k are in the reciprocal axes of the conventional cell.", "The remaining notes are on the crystal's structure and ground state.", "Nd is calculated as trivalent, with its 4f electrons held in the core, so their moment and levels are left out. Its PAW file is pslibrary's, regenerated with an added f projector that was set by agreement with VASP.", "The gap in r²SCAN is usually too narrow, but the 4f levels that are left out, above all Pr's and Tb's, can really lie inside a wide gap, and make the real one narrower still."], "caution": "Some of these results are doubtful; see the notes after them.", "structure": {"origin_choice": 2, "cell": {"a": 3.722, "c": 13.024}, "sites": [["Na", "2c", 0.25, 0.25, 0.0825], ["Nd", "2c", 0.25, 0.25, 0.3912], ["Ti", "2c", 0.25, 0.25, 0.773], ["O", "2c", 0.25, 0.25, 0.5704], ["O", "2c", 0.25, 0.25, 0.9071], ["O", "4f", 0.75, 0.25, 0.2645]], "relaxed_in": "r²SCAN", "starting_structure": "a calculated one from the Materials Project"}, "values": {"electron_mass_mₑ": 0.92, "electron_masses_by_direction_mₑ": {"in the ab plane": 0.61, "along c": "over 50"}, "electron_density_of_states_mass_mₑ": 2.4, "effective_density_of_conduction_states_at_300_K_per_cm3": 9.1e+19, "conduction_bottom_at": "Γ", "distance_to_the_next_conduction_band_eV": 0.0, "hole_mass_mₑ": 4.8, "hole_masses_by_direction_mₑ": {"in the ab plane": 3.4, "along c": 38}, "hole_density_of_states_mass_mₑ": 12, "effective_density_of_valence_states_at_300_K_per_cm3": 1e+21, "valence_top_at": "near k = (0.15, 0, 0)", "distance_to_the_next_valence_band_eV": 0.0}, "ground_state": {"method": "r²SCAN", "program": "our DFT code", "energy_above_hull_meV_per_atom": 0, "magnetic_order_without_4f_moments": "none"}, "notes_on_the_results": {"notes": ["Electrons, whose edge lies at Γ: 0.61 mₑ in the ab plane and over 38000 along c, with a harmonic mean of 0.92. Their density-of-states mass, with all bands and valleys, is 2.36 mₑ. Two bands meet at the edge."], "on_the_method": {"known_error": "We have no test on bands as narrow as its holes', whose masses depend strongly on the functional, and whose real carriers often hop as small polarons."}}, "run_times": {"this_property": ["Our DFT code, r²SCAN single point with band energies, 3 runs (14 atoms, 50 k-points): from 8 s (bands at 2 k-points) to 14 s (bands at 44 k-points) on 4 vCPUs (AMD EPYC), summing to 32 s.", "Our DFT code, r²SCAN single point with band energies, 4 runs (14 atoms, 50 k-points): from 10 s (bands at 198 k-points) to 16 s (bands at 320 k-points) on 16 vCPUs (AMD EPYC), summing to 48 s.", "BoltzTraP2, band interpolation and Boltzmann transport (14 atoms, 7 bands, 474 irreducible k-points): 17 s on 4 vCPUs (Intel Xeon).", "Together these used 16 vCPU-minutes."]}}